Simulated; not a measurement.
{"formula": "Ba2MgPt2", "space_group": "Immm", "property": "optical response and colour of a metal", "method": {"name": "r²SCAN", "program": "dft", "known_error": "In our tests on 21 metals, its reflectance near 633 nm missed the measured one by 4 percentage points in the median, but by 19 to 28 in copper, TiN and AuAl₂, and in an earlier test by 38 in VN."}, "notes": ["The spectrum is that of independent particles, without local fields or spin–orbit coupling. The free electrons' damping isn't calculated, but taken as 0.1 eV. The transitions between bands are smeared by 0.1 eV, and their lifetimes, which would smooth peaks and dips, are left out.", "A reflectance is a flat surface's at normal incidence, and the colour is that of its mirror reflection in daylight. They and ε are means over polarisations. The film is free-standing and has that mean ε, and the sunlight is AM1.5G. The sphere is far smaller than the wavelength, and a value for a range is a mean over photon energy. The dip is the lowest clear local minimum from 390 to 750 nm, and its place is only rough.", "The lowest plasmon is taken as the first energy at which ε₁ rises through zero with an ε₂ under 2, or under 5 if that zero is sharp. The strongest peak of energy loss can lie far higher. Over 8 eV ε₁ often grazes zero, so the plasmon can be many eV wide, and another zero could have counted. Its energy hasn't been tested against measurement."], "values": {"unscreened_plasma_energy_of_free_electrons_eV": 4.03, "least_unscreened_plasma_energy_over_polarisations_eV": 3.23, "polarisation_of_plasmon_and_onset": "along b", "lowest_plasmon_eV": 8.06, "interband_onset_eV": null, "reflectance_percent": {"450 nm": 40, "550 nm": 41, "633 nm": 49, "650 nm": 51}, "permittivity_at_633_nm": {"ε1": -3.2, "ε2": 11}, "dip_in_reflectance": {"wavelength_nm": 490, "reflectance_percent": 36}, "interband_ε2": {"0.5 eV": 29, "0.75 eV": 27, "1 eV": 20, "1.25 eV": 18, "1.5 eV": 15, "2 eV": 9.9, "3 eV": 8.2, "5 eV": 5.2}, "plasmonic_quality_−ε1/ε2_at_633_nm": 0.3, "colour_CIELAB": {"L*": 71, "a*": 6, "b*": 3, "C*": 7}, "sunlight_absorbed_by_an_opaque_piece_percent": 49, "daylight_through_a_10_nm_film_percent": 45, "width_of_hyperbolic_range_eV": 0.0, "absorption_of_a_small_sphere_in_water_um2_per_um3": {"400 to 700 nm": 22, "700 to 1350 nm": 8.1}, "mean_interband_ε2_from_800_to_2500_nm": 21}, "structure": {"cell": {"a": 4.536, "b": 6.123, "c": 9.893}, "sites": [["Ba", "4i", 0, 0, 0.3093], ["Mg", "2b", 0, 0.5, 0.5], ["Pt", "4g", 0, 0.2409, 0]], "relaxed_in": "r²SCAN", "starting_structure": "a calculated one from the Alexandria database"}, "ground_state": {"method": "r²SCAN", "program": "dft", "energy_above_hull_meV_per_atom": 82, "magnetic_order": "none"}, "notes_on_the_results": {"notes": ["The free electrons' plasma energy is 4.03 eV (4.3 along a, 4.4 along b and 3.2 along c). The plasmon is given for light polarised along b, where the crystal conducts best. That polarisation's ε₁ first rises through zero at 6.31 eV, but with an ε₂ of 2.3 that is too damped to count as a plasmon. With such a loss a zero counts only if its width is under a fifth of its energy, and this one's width is more than that energy. The lowest zero that is sharp, or has little loss, is the plasmon at 8.06 eV. By axis, the lowest plasmons are: 7.71 eV (a zero at 2.32 eV is too damped) along a, none under 8 eV (a zero at 6.31 eV is too damped) along b and none under 8 eV (a zero at 1.12 eV is too damped) along c.", "For light polarised along b, the ε₂ of the transitions between bands is already over 1 at 0.3 eV, the lowest energy that is looked at, so no onset is given. A clear window, in which it stays under 1 just above the plasmon, is looked for only where the plasmon lies under 5 eV.", "At 633 nm, by axis, ε is −2.6 + 8.2i along a, −9.1 + 14i along b and 2.1 + 9.5i along c. Depending on the polarisation, it reflects 47% along a, 64% along b and 38% along c, a contrast of 26 points.", "Between 0.5 and 5 eV, a small sphere of it in water absorbs with its most prominent peak at 2.40 eV, where its cross-section for each volume is 23 μm² per μm³ and ε is 0.47 + 5.9i for the polarisation that absorbs most. By 5 eV that cross-section has risen further, to 90. The sphere's plasmon needs ε₁ near −3.5 and a small ε₂.", "From 1.12 eV to 4.52 eV, ε₁ is negative for one polarisation and positive for another, and that is the widest of several such stretches. But to count as hyperbolic it has to be larger in size than ε₂ in both, and no such range is 0.05 eV wide. Within that stretch it comes nearest at 2.68 eV, where ε is 5.3 + 6.8i along a, −5.7 + 8.8i along b and 6.5 + 7.0i along c."]}, "run_times": {"this_property": ["r²SCAN single point with independent-particle optics (5 atoms, 480 k-points, 240-point k-mesh for the optics, 93 bands, k·p interpolation between the k-points): 54 s on 4 vCPUs (AMD EPYC)."]}}